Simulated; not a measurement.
{"formula": "CuRhVS4", "space_group": "Imma", "property": "magnetic ground state among collinear orders", "method": {"name": "r²SCAN", "program": "dft", "known_error": "On metals of V to Ni other than oxides and halides in our tests, it told rightly whether a magnet has a net moment or is an antiferromagnet in 82 of 96, made strong magnets' net moments 14% too large on average, and gave moments to 13 of 22 that have no magnetic order. Its competing phases and elements may have used any of our builds. Put on one zero, their energies agreed within 0.13 meV per atom in nine of ten, but about one magnetic run in fifty ended in another state."}, "notes": ["The moments are spins alone, and a site's is that within a sphere whose radius is about 0.4 of its atom's shortest bond.", "A label such as S1 counts that element's sites, in the structure's order.", "The polarisation is averaged over about 0.1 eV.", "Moments that are too large can reverse the polarisation's sign, as they do in iron.", "In our tests r²SCAN made most magnetic metals' net moments too large, a few by over half. A weak moment can be several times too large, and even a large one may not be real.", "Without a U, r²SCAN can turn an insulating sulfide or selenide with moments into a metal, as r²SCAN did GaV₄S₈ in our tests, though most such metals had no gap in HSE06 either."], "caution": "Some of these results are doubtful; see the notes after them.", "structure": {"cell": {"a": 6.714, "b": 7.118, "c": 9.875}, "sites": [["Cu", "4e", 0, 0.25, 0.631], ["Rh", "4a", 0, 0, 0], ["V", "4c", 0.25, 0.25, 0.25], ["S", "8h", 0, 0.0113, 0.2414], ["S", "8i", 0.2353, 0.25, 0.0076]], "relaxed_in": "r²SCAN", "starting_structure": "a calculated one from the Alexandria database"}, "values": {"magnetic_order": "ferromagnetic", "kind_of_order_is_decided_in_this_method": true, "net_moment_μB_per_formula_unit": 1.16, "magnetisation_T": 0.11, "site_moments_μB": {"Cu": -0.13, "Rh": 0.04, "V": 1.39, "S1": -0.09, "S2": -0.07}, "spin_polarisation_at_fermi_level_percent": 47, "list_of_orders": [{"order": "parallel spins", "energy_meV_per_magnetic_atom": 0}, {"order": "spins opposed in none of the V–V pairs at 3.36 Å and 1/4 at 6.09 Å", "energy_meV_per_magnetic_atom": 19.7}, {"order": "spins opposed in none of the V–V pairs at 3.36 Å and half at 6.09 Å", "energy_meV_per_magnetic_atom": 39}, {"order": "spins opposed in all of the V–V pairs at 3.36 Å and all at 6.09 Å", "energy_meV_per_magnetic_atom": 39}]}, "ground_state": {"method": "r²SCAN", "program": "dft", "energy_above_hull_meV_per_atom": 11}, "notes_on_the_results": {"notes": ["By their coarse meshes of k-points, the list's energies can be several meV off.", "This is the lowest state found from ten collinear starts. The list's distances and energies, per V, are from rougher runs with fewer k-points, on the structure relaxed from parallel spins. With the two compared states relaxed and with the full k-points, the best other state of short period (spins opposed in none of the pairs at 3.36 Å and half at 6.09 Å) lies 35 meV per V higher. An order that turns over less often, as with two layers up and two down, or unevenly, as with one spin in four, lies closer to parallel spins, at +18.7 meV per V with the full k-points, but isn't counted as the best other state. The list leaves out further states, from +51 up.", "It isn't a half-metal: the minority spin has a gap of 0.40 eV, but the Fermi level lies 0.22 eV below it."]}}